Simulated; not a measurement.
{"formula": "PdPt2Ag6", "space_group": "C2/m", "property": "relaxed structure and formation energy", "method": {"name": "r²SCAN", "program": "dft", "known_error": "On alloys and other crystals with few anions or none in our tests, it missed measured formation enthalpies by 0.05 eV per atom and volumes by 1.5% on average. Its competing phases and elements may have used any of our builds. Put on one zero, their energies agreed within 0.13 meV per atom in nine of ten, but about one magnetic run in fifty ended in another state."}, "notes": ["A learned potential took the relaxation's first steps, and DFT finished it. No distortion of lower symmetry was looked for, except any that an order of spins or orbitals brings, so the crystal may be unstable against one.", "The values with spin–orbit coupling rest on a further run, with no atom moved. All the others leave it out.", "The hull is built from a list of measured and predicted phases of these elements, in the same method. Most of those were relaxed by a learned potential and then loosely by DFT, which in a few left the potential's cell as it was.", "In our tests the cohesive energies of 22 transition metals missed by 0.4 eV per atom on average, and a compound carries its elements' errors in proportion.", "The states at the Fermi level are averaged over about 0.1 eV.", "A label such as Ag1 counts that element's sites, in the structure's order.", "The formation energy is relative to fcc Pd (ferromagnetic in r²SCAN, unlike the real metal; the moments lower that metal by about 10 meV per Pd atom), fcc Pt and fcc Ag.", "Our list of phases has no other structure of this formula, so none was compared."], "structure": {"cell": {"a": 7.591, "b": 4.714, "c": 8.392, "beta": 96.54}, "sites": [["Pd", "2a", 0, 0, 0], ["Pt", "4i", 0.3323, 0, 0.5473], ["Ag", "4i", 0.0019, 0, 0.3351], ["Ag", "4i", 0.3317, 0, 0.8864], ["Ag", "4i", 0.3364, 0, 0.2187]], "relaxed_in": "r²SCAN", "before_relaxation": {"source": "a calculated one from the Alexandria database", "space_group": "C2/m", "cell": {"a": 7.663, "b": 4.767, "c": 8.493, "beta": 96.53}, "sites": [["Pd", "2a", 0, 0, 0], ["Pt", "4i", 0.3322, 0, 0.5462], ["Ag", "4i", 0.0021, 0, 0.3352], ["Ag", "4i", 0.3317, 0, 0.8857], ["Ag", "4i", 0.3365, 0, 0.2185]]}}, "values": {"formation_energy_eV_per_atom": -0.001, "energy_above_hull_meV_per_atom": 69, "cohesive_energy_eV_per_atom": 3.63, "band_gap_eV": 0.0, "states_at_fermi_level_per_eV_per_atom": 0.33, "unenhanced_sommerfeld_coefficient_mJ_per_K2_per_mol_of_atoms": 0.78, "density_g_per_cm3": 12.73, "volume_Å3_per_atom": 16.57, "magnetic_order": "none", "formation_energy_with_spin_orbit_eV_per_atom": 0.008, "band_gap_with_spin_orbit_eV": 0.0, "states_at_fermi_level_with_spin_orbit_per_eV_per_atom": 0.34, "dimensions_of_bonding": 3, "is_polar": false, "nearest_neighbours_Å": {"Pt–Pt": 2.74, "Ag–Ag": 2.76, "Pt–Ag": 2.76, "Pd–Ag": 2.79}, "neighbours": {"Pd": "10 Ag at 2.79 to 2.97 Å", "Pt": "3 Pt (2 at 2.74 and 1 at 2.75 Å) and 7 Ag at 2.76 to 3.01 Å", "Ag1": "5 Ag at 2.77 to 2.97 Å, 4 Pt (2 at 2.80, 1 at 2.82 and 1 at 2.91 Å) and 1 Pd at 2.81 Å", "Ag2": "6 Ag at 2.76 to 3.01 Å, 3 Pd (1 at 2.79 and 2 at 2.80 Å) and 1 Pt at 2.85 Å", "Ag3": "2 Pt at 2.76 and 3.01 Å, 7 Ag at 2.76 to 2.82 Å and 1 Pd at 2.97 Å"}, "lowest_mixture_of_other_formulas": [{"formula": "PdAg3", "space_group": "P4/mmm", "share_of_atoms": 0.444, "formation_energy_eV_per_atom": -0.075, "structure_is_by_analogy": true}, {"formula": "PtAg2", "space_group": "P-3m1", "share_of_atoms": 0.333, "formation_energy_eV_per_atom": -0.057, "structure_is_from": "Alexandria"}, {"formula": "PtAg", "space_group": "R-3m", "share_of_atoms": 0.222, "formation_energy_eV_per_atom": -0.082, "structure_is_from": "the Materials Project"}], "energy_above_that_mixture_meV_per_atom": 69}, "notes_on_the_results": {"notes": ["No lower state came from starting with parallel or opposed spins."]}, "run_times": {"relaxation_and_ground_state": ["The learned potential PET-MAD, first guess at the structure, which DFT may not use (9 atoms): 10 s on 4 vCPUs (AMD EPYC).", "r²SCAN single point, 2 runs (9 atoms): 15 s (64 k-points, spin-polarised) and 18 s (256 k-points, light settings) on 4 vCPUs (Intel Xeon).", "r²SCAN single point, 9 runs: from 13 s (9 atoms, 256 k-points, spin-polarised, light settings) to 33 s (18 atoms, 128 k-points, spin-polarised, light settings) on 16 vCPUs, summing to 3.3 min.", "r²SCAN relaxation, 2 runs (9 atoms): 24 s (288 k-points, 7 steps) and 36 s (605 k-points, 6 steps) on 16 vCPUs (Intel Xeon).", "r²SCAN single point with band energies (9 atoms, 324 k-points, bands at 458 k-points): 22 s on 16 vCPUs (Intel Xeon).", "r²SCAN single point with density of states (9 atoms, 147 k-points, 1,176-point k-mesh for the density of states): 20 s on 16 vCPUs (Intel Xeon).", "r²SCAN+SOC single point with density of states (9 atoms, 147 k-points, 1,176-point k-mesh for the density of states): 56 s on 16 vCPUs (Intel Xeon).", "Together these used 97 vCPU-minutes."]}}